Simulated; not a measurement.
{"what": "the As 3d XPS line, atom by atom", "series": ["the As 3d line in this stack, by the atom's bonds and depth, with typical atoms of the commonest and the most unlike bondings"], "stack": "Al₂O₃ on cation-terminated In₀.₅Ga₀.₅As(001)", "model": "The clean cell has 262 atoms and is 11.8 × 11.7 Å in the plane. It repeats 19 Å of In₀.₅Ga₀.₅As and 13 Å of amorphous Al₂O₃, with no vacuum. The cell is a periodic stack of 19 Å of In₀.₅Ga₀.₅As(001), at its own r²SCAN lattice in the plane, and 13 Å of amorphous Al₂O₃, of about 3.2 g/cm³. The alloy is ordered, with In and Ga in alternate planes that are normal to the interface. The channel's two faces have 19 In–O, 14 Ga–O and 2 Ga–H bonds. The film has just enough oxygen to close every shell. The learned potentials NEP89 and PET-MAD melted the film and cooled it over about 140 ps, with restraints that kept the faces' chosen bonds, the layers and a small dipole, and kept it from crystallising. It was chosen from several such quenches for a clean gap and a weak field in the channel, in r²SCAN. r²SCAN made and undid 12 defects in it, to let it settle, and relaxed its atoms and its period. A real interface has many local structures, and this is only one model. The disorder of so small a cell leaves a built-in field of about 0.5 V/nm in the film, in HSE06, which shifts its levels with depth.", "method": "XPS binding energies by ΔSCF in VASP 6.6.1, with plane waves to 420 eV and PAW potentials, in the screened hybrid HSE06, the meta-GGA r²SCAN and the GGA PBEsol, each self-consistent. A binding energy is the total energy with one core electron taken from one atom, less the ground state's, with the atoms held. The valence electrons relax about the hole. The hole is spherical and has no spin, and the other core electrons are frozen, so there are no multiplets, spin–orbit splittings, satellites or widths. The structures were relaxed beforehand in our DFT code's HSE06. The runs have the one k-point (¼, ¼, ¼). The electron leaves the cell, and the hole's periodic images are removed by this study's own solution of Komsa and Pasquarello's model, with the layers' calculated optical permittivities. That leaves a lone hole at its nearest interface, with the thick layer on each side going on for ever, and with any layer of under 8.5 Å between them as it is. No layer has free carriers. The PAW files are Al_GW, As_GW, Ga_d, H, In_d and O. VASP's warning from BRMIX comes once, as a charged cell's run starts from neutral atoms' densities, and is harmless there. Where mixing didn't settle, a run went on by direct minimisation, and any error from FEXCP is that first try's.", "known_errors": "Against measurements, this study's HSE06 values (r²SCAN's at metals) were off on average by 0.32 eV (28.4%) in 55 shifts of atoms at interfaces or defects (with the right sign in 50 of the 51 of 0.3 eV or more), 0.33 eV (12.1%) in 16 shifts between layers (with the right sign in 16 of the 16 of 0.3 eV or more) and 0.42 eV (42% of a typical shift of 1 eV) in 38 lines counted from another element's or from a metal's Fermi level. Our marks are 25% with nine right signs in ten for each of the first two groups, and 0.5 eV for the third. By those, the first misses. Without GeO₂'s values, whose miss led us to change Ge's PAW file, the first group was 0.29 eV (26.6%) off, and the first misses. 49 more measured values have no calculated one. A measured peak's assignment to a bonding is itself often inferred, and some were measured on another shell, as Ga's and Ge's 3d. Of the shifts in the first two groups, As's 2 were 0.53 eV (54%) off. As a test of the frozen core, HSE06's shifts between gas molecules were set against all-electron ΔSCF in PySCF: As 3d was, in one shift, 0.16 eV (4%) too large. In r²SCAN, a cell of twice the area moved six shifts in three clean stacks by up to 0.04 eV (4% of a shift of 1 eV), and a 4 × 4 mesh of k-points by up to 0.01. A shift between two layers includes this model's interface dipole. Its error can only be judged from the band offsets, which have the functional's own error too. In our DFT code's HSE06 its barrier for holes from In₀.₅Ga₀.₅As into amorphous Al₂O₃, as a mean over its interfaces, is 0.50 eV (19%) under one laboratory's measurement.", "conventions": "A shift is positive where the binding energy is higher, and counts from a layer's mean line in the clean stack: As 3d from that of the In₀.₅Ga₀.₅As. A mean line is that of the layer's regular inner atoms, with their mean initial state and the mean screening of up to three of them. A shift's initial-state part is that of the core's Kohn–Sham level in the ground state, and its final-state part is the rest, which comes from how the hole is screened. Each binding energy is calculated as a difference from the same line in a gas. A shift uses no measured value. The valence edge of In₀.₅Ga₀.₅As is its bulk's, at the layer's middle in the clean stack, in each functional's own bands, and a crystal's includes spin–orbit coupling. Its distance from this cell's last filled level is our DFT code's, with r²SCAN's for PBEsol. A measurement from the Fermi level is higher by that level's height over the edge. An IAO charge is an atom's charge in our DFT code's intrinsic atomic orbitals, in HSE06, without the hole. Atoms keep their numbers in the clean stack. A depth counts from the plane that divides two layers, which an interface's own atoms can lie on either side of. Interface 1 is the upper cation-terminated (001) face of In₀.₅Ga₀.₅As under Al₂O₃. Interface 2 is the lower cation-terminated (001) face of In₀.₅Ga₀.₅As under Al₂O₃.", "mean_lines": [{"line": "As 3d", "layer": "In₀.₅Ga₀.₅As", "inner_atoms": 32, "of_which_a_hole_counts_in_the_mean": 1, "shift_eV": "the zero", "As 3d binding energy from the valence edge of In₀.₅Ga₀.₅As, less that of gaseous AsH₃ from the vacuum, eV": {"HSE06": -8.45, "r²SCAN": -8.34, "PBEsol": -8.0}, "standard_deviation_of_their_initial_state_shifts_in_PBEsol_eV": 0.03, "slope_of_the_layer's_initial_state_shifts_along_z_in_PBEsol_eV_per_nm": 0.04, "part of the line that is screening by the other layers, in the continuum model, eV": 0.02}], "atoms_with_a_hole": [{"atom": "As64", "place": "7.9 Å into the In₀.₅Ga₀.₅As from interface 1", "bonds_angstrom": {"Ga72": 2.476, "Ga56": 2.484, "In51": 2.62, "In67": 2.628}, "iao_charge": -0.17, "As 3d shift, eV": {"HSE06": 0.01, "r²SCAN": 0.01, "PBEsol": 0.01}, "parts_of_PBEsol's_shift_eV": {"initial_state": 0.01, "final_state": 0.0}}, {"atom": "As93", "place": "2.0 Å into the In₀.₅Ga₀.₅As from interface 1", "bonds_angstrom": {"Ga88": 2.519, "Ga102": 2.585, "In103": 2.592, "In85": 2.63}, "iao_charge": -0.21, "As 3d shift, eV": {"HSE06": 0.17, "r²SCAN": 0.15, "PBEsol": 0.11}, "parts_of_PBEsol's_shift_eV": {"initial_state": 0.07, "final_state": 0.04}}, {"atom": "As9", "place": "2.1 Å into the In₀.₅Ga₀.₅As from interface 2", "bonds_angstrom": {"Ga18": 2.445, "Ga2": 2.485, "In17": 2.596, "In1": 2.641}, "iao_charge": -0.21, "As 3d shift, eV": {"HSE06": -0.28, "r²SCAN": -0.29, "PBEsol": -0.27}, "parts_of_PBEsol's_shift_eV": {"initial_state": -0.31, "final_state": 0.04}}], "agreement_of_the_functionals_on_those_shifts": {"margin": 0.1, "all methods": {"on_each_atom's_sign": {"agree": 2, "disagree": 0, "too_close_to_tell": 1}, "on_each_pair's_order": {"agree": 2, "disagree": 0, "too_close_to_tell": 1}}, "r²SCAN against HSE06": {"on_each_atom's_sign": {"agree": 2, "disagree": 0, "too_close_to_tell": 1}, "on_each_pair's_order": {"agree": 3, "disagree": 0}, "mean_difference": -0.01, "mean_absolute_difference_as_percent_of_the_mean_size": 6.5, "mean_absolute_difference_in_changes_between_atoms_as_percent_of_their_mean_size": 4.4}, "PBEsol against HSE06": {"on_each_atom's_sign": {"agree": 2, "disagree": 0, "too_close_to_tell": 1}, "on_each_pair's_order": {"agree": 2, "disagree": 0, "too_close_to_tell": 1}, "mean_difference": -0.0167, "mean_absolute_difference_as_percent_of_the_mean_size": 15.2, "mean_absolute_difference_in_changes_between_atoms_as_percent_of_their_mean_size": 15.6}}, "PBEsol's initial-state shifts of all the As atoms, with no hole": [{"layer": "In₀.₅Ga₀.₅As", "bonded_to": "two Ga and two In", "atoms": 48, "mean_eV": -0.02, "range_eV": [-0.43, 0.16]}], "median minutes for one hole on 32 CPUs, with each functional starting from the last one's orbitals": {"PBEsol": 7.3, "r²SCAN": 9.3, "HSE06": 52.5}, "run_times": ["single points of the ground state in VASP, in PBEsol, then r²SCAN, then HSE06 (262 atoms): 5,646 s on 32 vCPUs (AMD EPYC).", "single points with a core hole in VASP, in PBEsol, then r²SCAN, then HSE06, 3 runs (262 atoms): 2,370 to 4,941 s each on 32 vCPUs (AMD EPYC)."]}